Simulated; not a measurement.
{"formula": "Bi4O7", "space_group": "P-1", "property": "orbital make-up of the electronic states", "method": {"name": "r²SCAN, with Löwdin's projections of the states", "program": "our DFT code", "known_error": "In our tests on 61 crystals, our DFT code and VASP agreed within 0.05 eV on a centre and 1 point on a share nine times in ten, but another choice of orbitals often changes a share by 10 to 60% of itself, and typically moves a centre by 0.1 eV, or by 0.3 for an early metal's d and 0.7 for a metal's p."}, "notes": ["Our DFT code projects the states on free atoms' orbitals, made orthogonal by Löwdin's method, and our own script averages over energy, so counts and shares are approximate.", "A shell's centre is the mean energy of the middle 80% of its filled states, over all its element's atoms, and its marks are the means around their 10% and 90% points. Its count includes its share of the bonds, so a formally empty shell has one too.", "What a shell has below the lowest energy that is counted, as in the 2s bands of N, O and F, is left out, so its count can be short.", "Energies are from the valence-band top, and states are counted down to −12 eV, or −17 for Bi 6s. A shell may have gaps between its marks, so its centre is a mean and needn't be a level. Weight in a distant band can pull a mark far out, and the centre too.", "The shares of the highest filled and the lowest empty state are means over any states that are degenerate with them. Those within 0.3 eV can differ, since a flatter band nearby can outweigh that state.", "The rest of the states lies in shells that aren't named, such as most elements' outer s, or in no orbital, as between the atoms.", "These states are calculated without spin–orbit coupling, which would split Bi 6p.", "The remaining notes are on the crystal's structure and ground state.", "The gap in r²SCAN is typically 20 to 30% too narrow, by our tests."], "values": {"filled_shells": {"Bi 6s": {"electrons_per_atom": 1.6, "centre_eV": -8.42, "lower_mark_eV": -10.2, "upper_mark_eV": -1.2}, "Bi 6p": {"electrons_per_atom": 1.3, "centre_eV": -3.8, "lower_mark_eV": -5.2, "upper_mark_eV": -1.7}, "O 2p": {"electrons_per_atom": 5.0, "centre_eV": -2.54, "lower_mark_eV": -5.8, "upper_mark_eV": -0.9}}, "shares_within_0.3_eV_of_the_valence_band_top_percent": {"O 2p": 73, "Bi 6s": 18, "Bi 6p": 7, "the rest": 3}, "shares_within_0.3_eV_of_the_conduction_band_bottom_percent": {"O 2p": 49, "Bi 6s": 26, "Bi 6p": 16, "the rest": 9}, "shares_of_the_highest_filled_state_percent": {"O 2p": 73, "Bi 6s": 17, "Bi 6p": 8, "the rest": 2}, "shares_of_the_lowest_empty_state_percent": {"O 2p": 46, "Bi 6s": 23, "Bi 6p": 20, "the rest": 11}}, "structure": {"cell": {"a": 6.77, "b": 7.01, "c": 7.816, "alpha": 72.7, "beta": 88.79, "gamma": 76.6}, "sites": [["Bi", "1a", 0, 0, 0], ["Bi", "1b", 0, 0, 0.5], ["Bi", "2i", 0.2635, 0.4889, 0.3809], ["Bi", "2i", 0.2737, 0.5203, 0.8749], ["Bi", "2i", 0.4842, 0.0067, 0.7586], ["O", "2i", 0.1115, 0.9113, 0.7733], ["O", "2i", 0.102, 0.6819, 0.535], ["O", "2i", 0.1068, 0.6836, 0.1302], ["O", "2i", 0.2859, 0.0462, 0.4371], ["O", "2i", 0.2842, 0.0677, 0.0237], ["O", "2i", 0.4758, 0.376, 0.6905], ["O", "2i", 0.4739, 0.3386, 0.132]], "relaxed_in": "r²SCAN", "starting_structure": "a measured one from the Crystallography Open Database"}, "ground_state": {"method": "r²SCAN", "program": "our DFT code", "energy_above_hull_meV_per_atom": 0, "magnetic_order": "none"}, "run_times": {"this_property": ["Our DFT code, r²SCAN single point with density of states (22 atoms, 4×4×4 k-mesh, 648-point k-mesh for the density of states): 1.9 min on 16 vCPUs (Intel Xeon)."]}}